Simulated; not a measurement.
{"formula": "V2Ir3Ga", "space_group": "P4/mmm", "property": "Bader charges", "method": {"name": "r²SCAN, with Bader's analysis of the density", "program": "our DFT code", "known_error": "In our tests on over 100 crystals, our DFT code's and VASP's mean charges of an element differed by 0.01 e in the median, and by about 0.3 e at most, in perchlorates, where our DFT code's match a calculation with all the electrons."}, "notes": ["Sites are numbered by element in the order of the structure's list, and are given only where an element's atoms differ by 0.05 e or more.", "A Bader charge is not an oxidation state: in a salt it's usually smaller, and in an alloy it also counts how the atoms share the space.", "Our own script averages the atoms' charges, and gives any maximum of the density on a bond between two like atoms of a non-metal or metalloid to those atoms.", "Electrons between the atoms, as in an electride, count as an atom's unless the density has a maximum there.", "The values leave out spin–orbit coupling.", "The remaining notes are on the crystal's structure and ground state.", "r²SCAN can give a metal moments that are too large, or that the real one lacks, and can choose the wrong order."], "caution": "The crystal's structure or ground state is in some doubt; see the notes after the results.", "values": {"mean_charges_e": {"V": 1.26, "Ir": -1.09, "Ga": 0.75}, "charges_of_unlike_sites_e": {"Ir1": -1.21, "Ir2": -1.03}, "mean_basin_volumes_Å3": {"V": 9.0, "Ir": 18.2, "Ga": 10.2}}, "structure": {"cell": {"a": 2.802, "c": 10.545}, "sites": [["V", "2g", 0, 0, 0.1699], ["Ir", "1c", 0.5, 0.5, 0], ["Ir", "2h", 0.5, 0.5, 0.3334], ["Ga", "1b", 0, 0, 0.5]], "relaxed_in": "r²SCAN", "starting_structure": "a calculated one from the Alexandria database"}, "ground_state": {"method": "r²SCAN", "program": "our DFT code", "energy_above_hull_meV_per_atom": 23, "magnetic_order": "antiferromagnetic"}, "notes_on_the_results": {"notes": ["The remaining notes are on the crystal's structure and ground state.", "In its magnetic order, a distortion shifts atoms by up to 0.03 Å, which is averaged out in the structure that is given."]}, "run_times": {"this_property": ["Our DFT code, r²SCAN single point with Bader charges (24 atoms, 512 k-points, spin-polarised): 3.9 min on 16 vCPUs (AMD EPYC)."]}}